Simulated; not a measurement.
{"formula": "La2NiIr", "space_group": "P2_1/m", "property": "electric field gradients and quadrupole couplings", "method": {"name": "r²SCAN", "program": "our DFT code", "known_error": "These runs use's own PAW data, which differ from the ground state's."}, "notes": ["The gradients are for atoms at rest. Vzz is the tensor's principal value of largest size. A coupling is the size of eQVzz/h, for the isotope's tabulated quadrupole moment Q (Stone, IAEA, INDC(NDS)-0833, 2021). A site's number counts its element's sites in the structure's order.", "Spin–orbit coupling is left out, which can move the gradients at and beside Ir. In our tests it moved some heavy elements' by next to nothing, and Bi's in Bi₂Se₃ by over half."], "caution": "Some of these results are doubtful; see the notes after them.", "values": {"sites": {"La1": {"Vzz_1e21_V_per_m2": -3.35, "asymmetry": 0.51, "isotope": "139La", "quadrupole_coupling_size_MHz": 16.7, "highest_NQR_line_MHz": 3.48}, "La2": {"Vzz_1e21_V_per_m2": -3.55, "asymmetry": 0.13, "isotope": "139La", "quadrupole_coupling_size_MHz": 17.7, "highest_NQR_line_MHz": 3.79}, "Ni": {"Vzz_1e21_V_per_m2": 4.02, "asymmetry": 0.06, "isotope": "61Ni", "quadrupole_coupling_size_MHz": 15.7, "highest_NQR_line_MHz": 7.88}, "Ir": {"Vzz_1e21_V_per_m2": 15.9, "asymmetry": 0.74, "Vzz_axis": "along c", "isotope": "191Ir", "quadrupole_coupling_size_MHz": 314, "highest_NQR_line_MHz": 171}}}, "structure": {"cell": {"a": 5.998, "b": 4.177, "c": 7.938, "beta": 109.44}, "sites": [["La", "2e", 0.225, 0.25, 0.4333], ["La", "2e", 0.2271, 0.25, 0.9309], ["Ni", "2e", 0.651, 0.25, 0.7897], ["Ir", "2e", 0.6598, 0.25, 0.2872]], "relaxed_in": "r²SCAN", "starting_structure": "a calculated one from the Open Quantum Materials Database"}, "ground_state": {"method": "r²SCAN", "program": "our DFT code", "energy_above_hull_meV_per_atom": 12, "magnetic_order": "none"}, "notes_on_the_results": {"notes": ["By Löwdin's projections in our DFT code, Ir's d orbitals hold 8.15 electrons, and dxy + dx²−y² − (dxz + dyz)/2 − dz² is −0.02, with z along the axis of Vzz. These counts move charge from anions to cations, so they compare only between sites with like neighbours, and to about 0.03 electron. A positive imbalance makes Vzz more positive, but uneven p orbitals, which aren't counted, often outweigh it.", "The gradient at Ir is less sure than the known error says.", "The gradient at Ni is less sure than the known error says. In our repeats of gradients over 0.3 × 10²¹ V/m² that passed our other checks, our DFT code's and VASP's sizes differed by over a quarter at 17 of 48 sites of Ni, against 4% of the sites of most other elements.", "At La1, La2 and Ni, a coarser mesh of k-points may change the gradient by up to a quarter, or by 0.04 × 10²¹ V/m² where it is small."]}, "run_times": {"this_property": ["Our DFT code, r²SCAN single point with electric field gradients (8 atoms, 2,112 k-points): 95 s on 16 vCPUs (Intel Xeon).", "Our DFT code, r²SCAN single point with electric field gradients on a coarser k-mesh as a check (8 atoms, 1,008 k-points): 1.8 min on 4 vCPUs (Intel Xeon).", "Our DFT code, r²SCAN single point (8 atoms, 490 k-points): 20 s on 16 vCPUs (AMD EPYC).", "Together these used 38 vCPU-minutes."]}}